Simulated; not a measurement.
{"formula": "AgGaO2", "space_group": "R-3m", "property": "the elastic constants, and the bulk, shear and Young's moduli", "method": {"name": "small strains, starting from the crystal as relaxed in PBEsol", "program": "our DFT code", "run_in": "PBEsol", "as_run": ["Our DFT code strained the relaxed crystal, in PBEsol."], "in_general": "The cell is strained slightly along each independent direction, its atoms are relaxed, and the elastic constants are read from the stresses, in the ground state's own method and magnetic order. The moduli are Hill's means for a dense polycrystal at 0 K. They say how a perfect crystal gives at first, and nothing of when it yields or breaks. Our DFT code, VASP or ABINIT gives the forces and stresses, and our own scripts fit the constants to them. Outside our DFT code they also relax the atoms, and they correct VASP's stress for its cutoff."}, "notes": ["Our DFT code strained the relaxed crystal, in PBEsol."], "caution": "Some of these results are doubtful; see the notes after them.", "structure": {"cell": {"a": 2.985, "c": 18.521}, "sites": [["Ag", "3a", 0, 0, 0], ["Ga", "3b", 0, 0, 0.5], ["O", "6c", 0, 0, 0.1123]], "relaxed_in": "PBEsol", "starting_structure": "a calculated one from the Open Quantum Materials Database"}, "values": {"bulk_modulus_in_GPa": 156, "shear_modulus_in_GPa": 49, "Young's_modulus_in_GPa": 134}, "notes_on_the_results": {"notes": ["Elastic constants in GPa (atoms relaxed under strains of about 1%, x along a and y in the plane of a and b): C₁₁ = 245, C₁₂ = 89.9, C₁₃ = 84.2, C₃₃ = 438, C₄₄ = 16.2, C₁₄ = 2.9.", "A polycrystal, by Hill's mean: bulk modulus 156 GPa, shear modulus 49.2 GPa, Young's modulus 134 GPa, Poisson's ratio 0.36. The crystal is so anisotropic that the mean is only a rough guide, since Reuss's and Voigt's bounds put the shear modulus between 31.8 and 66.7 GPa."]}, "run_times": {"this_calculation": ["Our DFT code, PBEsol relaxation in a fixed cell for the elastic constants, 4 runs (4 atoms, 1,323 k-points): from 12 s (3 steps) to 14 s (4 steps) on 4 vCPUs (AMD EPYC), summing to 53 s."]}}